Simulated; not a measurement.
{"material": "amorphous SiO₂/largely crystalline HfO₂ with an oxide layer of 50% Ba and 50% Pa", "family": "dipole layers between amorphous silica and largely crystalline hafnia", "design": {"dopant": "Ba", "codopant": "Pa", "share": 50}, "added_cations_1e14_per_cm2": {"Ba": 3.63, "Pa": 3.63}, "method": "Learned potentials made this structure. NEP89 quenched the two films, and PET-MAD relaxed them, and then, with every mass set to 25 u, melted the middle of the stack at 5000 K, held it at 3200 K for 4.5 ps, cooled it to 1400 K in 9 ps and then to 100 K, and relaxed it. r²SCAN at 500 eV (PAW, Γ point, dipole correction) then relaxed it for up to 12 steps, towards 0.12 eV/Å. Atoms tagged 0 stayed where the potentials put them, and those tagged 2 moved as one body. The undoped stacks' and crystalline oxides' values were calculated beforehand in the DFT code, with the same PAW files. A threshold shift is the vacuum step of a blank, which is the same stack with a layer of HfO₂, less this stack's.", "check_against_measurements": "This method missed its check: for six elements, differences between mean shifts were 0.32 V off, where 0.25 was allowed and predicting no change gives 0.44. That supports a large change's direction, and not its size. The other quantities are unchecked. No measured shift was compared for Ba. No measured shift was compared for Pa.", "limits": "There is no silicon channel, gate metal or fixed charge, and the layer was put at the interface by hand. The potentials have no explicit long-range electrostatics. PET-MAD's energies favour large dipoles more than r²SCAN's do, so it probably exaggerates differences between layers. The slab's free faces can set its gap. The melt's height is fixed by an assumed volume for each oxide, which the added thickness mostly repeats.", "note": "This is one small glass. Its step scatters from glass to glass by 0.6 to 1.2 V, depending on the layer, so only the mean of many is a prediction. A state's shares are as the DFT code divides it among the atoms, and another division would give other shares.", "zero_of_the_shifts": "The blank only adds HfO₂ to HfO₂, which should shift nothing, yet its vacuum step lies 0.26 ± 0.05 V from that of the stack with no layer, for an unknown cause. So the zero of these shifts is unsure by about that much, and those from the blank were mostly more negative than the measured ones.", "threshold_shift_of_all_cells_V": {"mean": -0.665, "standard_error": 0.073, "cells": 128, "mean_from_the_stack_with_no_layer": -0.401}, "r2SCAN": {"vacuum_step_hafnia_less_silica_eV": -2.344, "slab_gap_eV": 2.449, "highest_filled_state_shares": {"Si": 0.04, "O": 0.94, "Hf": 0.0, "Pa": 0.0, "Ba": 0.01}, "lowest_empty_state_shares": {"Si": 0.0, "O": 0.1, "Hf": 0.0, "Pa": 0.89, "Ba": 0.0}, "threshold_shift_V": 0.925, "largest_force_left_eV_per_angstrom": 0.064, "dopants": {"Ba": {"effective_coordination_number": 5.27, "oxygen_bond_angstrom": 2.695, "share_of_its_oxygens_on_Si": 0.67, "share_of_its_oxygens_on_Hf": 0.29}, "Pa": {"effective_coordination_number": 4.81, "oxygen_bond_angstrom": 2.145, "share_of_its_oxygens_on_Si": 0.28, "share_of_its_oxygens_on_Hf": 0.56}}, "Si_O_Si_bridges": 41, "oxygens_on_one_Si": 14, "O_O_bonds": 0}, "structure_from_the_learned_potentials": {"cell_angstrom": [10.5, 10.5, 30.0], "elements": "Si O O Si Si Si Si O O Si Si O Si O O O O O O Si O O Si O O O O Si O Si O Si O O O O O O Si O O O Si O Si O Si Si O Si O Si Si O O Si O O O O O O O Si O Si O O O O O O O O O Hf Hf Hf O O O Hf O Hf O Hf O Hf Hf Hf O O O Hf O O Hf Hf O O Hf Hf O O O Hf O O Hf O O Hf O O O O O Hf Hf O O Hf O O Hf O O Hf Hf O O O O O O O O O O O Hf O O O Pa Ba Pa O O Ba O Ba O O Ba O O O O O O O O Pa Pa O", "tags": "0001100000110101011101100110010111110111010011111000110111100100101010101212122222122221221121121121212111221112112121221122122221112112112111221111111111111111111111", "positions_angstrom": [[0.76, 0.581, 5.988], [4.452, 4.374, 8.154], [8.65, 3.185, 6.877], [9.865, 1.924, 12.523], [9.908, 4.545, 10.661], [4.683, 7.5, 6.687], [5.706, 1.906, 6.08], [0.191, 9.733, 6.695], [2.17, 0.05, 5.335], [8.631, 1.666, 6.288], [6.047, 7.012, 10.565], [4.477, 7.137, 10.354], [9.533, 9.768, 7.837], [0.127, 1.877, 13.954], [4.379, 6.017, 6.074], [10.261, 3.153, 11.484], [1.183, 1.844, 6.913], [1.792, 10.404, 10.6], [8.542, 5.116, 11.294], [6.732, 1.913, 12.432], [5.341, 3.475, 5.816], [5.725, 10.087, 9.33], [7.158, 4.609, 11.9], [3.704, 10.429, 7.59], [3.813, 7.754, 8.043], [4.217, 9.891, 11.464], [0.45, 5.756, 10.927], [9.352, 4.511, 7.481], [2.787, 3.875, 6.177], [0.666, 4.719, 15.801], [4.206, 8.718, 5.697], [5.555, 7.74, 15.235], [10.098, 9.895, 9.333], [10.188, 4.817, 14.531], [8.291, 1.924, 12.925], [6.675, 0.461, 11.653], [7.197, 1.58, 5.538], [6.525, 8.445, 11.222], [3.248, 4.298, 9.286], [6.16, 5.846, 11.657], [8.646, 0.603, 7.53], [3.647, 4.056, 10.774], [1.56, 3.396, 7.124], [2.054, 3.38, 8.67], [3.194, 7.145, 9.377], [8.162, 2.533, 15.674], [1.127, 7.173, 11.383], [3.141, 0.645, 11.111], [1.979, 7.026, 12.702], [7.62, 7.162, 7.836], [9.89, 1.242, 5.295], [4.726, 0.668, 8.62], [5.757, 9.859, 10.939], [2.854, 1.401, 12.452], [8.622, 8.436, 7.833], [0.273, 9.929, 10.781], [7.027, 6.776, 9.303], [3.881, 1.348, 9.823], [5.65, 2.014, 13.573], [9.582, 4.357, 9.077], [0.354, 4.46, 6.846], [1.971, 7.858, 10.137], [4.675, 0.869, 5.361], [4.265, 4.461, 6.53], [10.026, 0.471, 11.774], [3.661, 10.243, 5.965], [2.548, 5.744, 9.031], [8.454, 5.859, 7.252], [1.788, 3.533, 15.83], [5.608, 1.663, 7.697], [6.639, 3.173, 11.366], [6.298, 7.531, 6.949], [2.219, 8.652, 16.696], [6.597, 1.564, 24.703], [7.108, 7.744, 20.02], [5.159, 1.563, 23.177], [2.366, 10.222, 17.931], [10.414, 5.058, 23.173], [6.271, 10.312, 22.89], [9.042, 5.057, 24.641], [3.745, 6.818, 22.698], [10.409, 1.563, 23.174], [5.516, 1.284, 20.926], [5.156, 8.564, 23.183], [3.743, 10.316, 22.695], [7.744, 10.312, 24.275], [9.003, 3.303, 22.69], [3.98, 6.741, 20.45], [7.747, 6.811, 24.275], [7.747, 3.308, 24.273], [3.425, 1.257, 17.051], [10.373, 4.986, 20.992], [3.785, 8.568, 24.655], [0.817, 6.681, 20.305], [5.866, 2.788, 18.518], [8.997, 6.813, 22.691], [4.034, 10.482, 20.531], [10.473, 10.34, 20.33], [1.345, 8.563, 24.702], [4.279, 9.752, 18.705], [2.494, 6.813, 24.28], [9.456, 4.386, 18.83], [6.28, 3.311, 22.882], [8.095, 8.32, 17.61], [0.418, 1.721, 21.068], [1.707, 3.367, 20.746], [1.03, 3.311, 22.882], [6.602, 5.059, 24.703], [2.541, 2.918, 17.732], [7.937, 5.325, 17.527], [10.164, 6.467, 18.74], [2.496, 3.311, 24.276], [6.86, 6.796, 15.094], [2.417, 7.304, 19.175], [1.023, 6.813, 22.889], [6.741, 0.199, 18.238], [1.021, 10.314, 22.889], [7.455, 6.271, 21.078], [2.492, 10.314, 24.279], [9.037, 8.563, 24.646], [2.466, 5.377, 20.843], [6.306, 8.762, 18.362], [3.787, 1.563, 24.651], [3.752, 3.309, 22.694], [7.232, 1.498, 19.568], [6.272, 6.814, 22.892], [1.35, 5.06, 24.702], [10.408, 8.564, 23.175], [5.163, 5.06, 23.178], [5.472, 5.464, 20.971], [3.035, 2.376, 19.708], [0.081, 8.424, 21.069], [8.993, 10.314, 22.688], [6.018, 4.261, 16.139], [9.628, 10.142, 15.778], [6.597, 8.562, 24.705], [1.348, 6.082, 16.383], [8.715, 2.548, 18.636], [1.344, 1.566, 24.704], [8.604, 0.22, 20.118], [3.075, 6.776, 17.18], [7.749, 4.737, 19.949], [3.791, 5.062, 24.647], [9.037, 1.558, 24.648], [9.958, 1.724, 16.07], [3.408, 3.753, 13.121], [5.879, 4.729, 18.157], [10.033, 4.1, 16.85], [3.585, 4.731, 17.757], [5.788, 1.235, 15.976], [4.184, 6.863, 15.532], [8.195, 8.705, 13.47], [5.636, 8.752, 16.509], [1.014, 1.354, 17.516], [2.918, 9.032, 13.762], [5.463, 8.712, 13.963], [9.433, 7.249, 15.316], [0.035, 8.467, 11.55], [0.989, 3.772, 18.936], [4.925, 6.893, 18.526], [7.311, 4.488, 13.494], [0.273, 9.538, 18.458], [2.113, 10.343, 19.99], [10.006, 8.172, 16.96], [8.027, 4.911, 15.379], [4.659, 8.574, 21.062]]}, "structure_after_r2SCAN": {"cell_angstrom": [10.5, 10.5, 30.0], "elements": "Si O O Si Si Si Si O O Si Si O Si O O O O O O Si O O Si O O O O Si O Si O Si O O O O O O Si O O O Si O Si O Si Si O Si O Si Si O O Si O O O O O O O Si O Si O O O O O O O O O Hf Hf Hf O O O Hf O Hf O Hf O Hf Hf Hf O O O Hf O O Hf Hf O O Hf Hf O O O Hf O O Hf O O Hf O O O O O Hf Hf O O Hf O O Hf O O Hf Hf O O O O O O O O O O O Hf O O O Pa Ba Pa O O Ba O Ba O O Ba O O O O O O O O Pa Pa O", "tags": "0001100000110101011101100110010111110111010011111000110111100100101010101212122222122221221121121121212111221112112121221122122221112112112111221111111111111111111111", "positions_angstrom": [[0.76, 0.581, 5.988], [4.452, 4.374, 8.154], [8.65, 3.185, 6.877], [9.925, 2.077, 12.497], [9.913, 4.703, 10.625], [4.683, 7.5, 6.687], [5.706, 1.906, 6.08], [0.191, 9.733, 6.695], [2.17, 0.05, 5.335], [8.631, 1.666, 6.288], [6.099, 7.113, 10.609], [4.528, 7.236, 10.385], [9.533, 9.768, 7.837], [0.322, 2.262, 13.834], [4.379, 6.017, 6.074], [10.183, 3.297, 11.447], [1.183, 1.844, 6.913], [1.839, 10.494, 10.55], [8.583, 5.371, 11.238], [6.82, 2.049, 12.486], [5.341, 3.475, 5.816], [5.75, 10.122, 9.343], [7.296, 4.829, 12.012], [3.704, 10.429, 7.59], [3.813, 7.754, 8.043], [4.26, 9.955, 11.468], [0.501, 5.869, 10.922], [9.352, 4.511, 7.481], [2.787, 3.875, 6.177], [0.974, 5.391, 15.804], [4.206, 8.718, 5.697], [5.893, 8.345, 15.246], [10.094, 9.947, 9.34], [10.497, 5.398, 14.523], [8.377, 1.89, 13.036], [6.675, 0.636, 11.644], [7.197, 1.58, 5.538], [6.592, 8.558, 11.254], [3.268, 4.279, 9.293], [6.19, 5.969, 11.741], [8.646, 0.603, 7.53], [3.71, 3.986, 10.763], [1.56, 3.396, 7.124], [2.054, 3.38, 8.67], [3.242, 7.175, 9.408], [8.628, 3.195, 15.71], [1.19, 7.284, 11.393], [3.185, 0.7, 11.104], [2.061, 7.171, 12.703], [7.62, 7.162, 7.836], [9.89, 1.242, 5.295], [4.726, 0.668, 8.62], [5.803, 9.962, 10.956], [2.899, 1.412, 12.474], [8.622, 8.436, 7.833], [0.329, 10.031, 10.756], [7.041, 6.835, 9.327], [3.914, 1.39, 9.816], [5.74, 2.241, 13.622], [9.582, 4.357, 9.077], [0.354, 4.46, 6.846], [2.013, 7.932, 10.12], [4.675, 0.869, 5.361], [4.265, 4.461, 6.53], [10.124, 0.6, 11.782], [3.661, 10.243, 5.965], [2.603, 5.752, 9.148], [8.454, 5.859, 7.252], [1.985, 4.099, 15.87], [5.608, 1.663, 7.697], [6.86, 3.356, 11.501], [6.298, 7.531, 6.949], [2.537, 9.297, 16.755], [6.944, 2.275, 24.783], [7.449, 8.445, 20.091], [5.506, 2.274, 23.257], [2.71, 10.88, 17.984], [10.762, 5.769, 23.253], [6.619, 11.023, 22.97], [9.389, 5.768, 24.721], [4.093, 7.529, 22.778], [10.756, 2.273, 23.254], [5.854, 1.973, 21.026], [5.504, 9.275, 23.263], [4.091, 11.027, 22.775], [8.092, 11.022, 24.355], [9.351, 4.013, 22.77], [4.326, 7.446, 20.532], [8.094, 7.521, 24.355], [8.095, 4.018, 24.353], [3.765, 1.95, 17.136], [10.714, 5.71, 21.076], [4.133, 9.279, 24.735], [1.15, 7.401, 20.372], [6.142, 3.495, 18.69], [9.344, 7.524, 22.771], [4.402, 11.151, 20.586], [10.853, 11.05, 20.371], [1.692, 9.274, 24.782], [4.596, 10.367, 18.758], [2.842, 7.524, 24.36], [9.763, 5.122, 18.853], [6.628, 4.022, 22.962], [8.528, 9.141, 17.757], [0.773, 2.43, 21.149], [1.997, 4.098, 20.814], [1.378, 4.021, 22.962], [6.95, 5.77, 24.783], [2.862, 3.595, 17.834], [8.216, 6.069, 17.554], [10.517, 7.18, 18.803], [2.844, 4.021, 24.356], [7.131, 7.313, 15.007], [2.76, 8.0, 19.248], [1.371, 7.523, 22.969], [6.991, 0.881, 18.412], [1.369, 11.024, 22.969], [7.795, 6.998, 21.169], [2.84, 11.025, 24.359], [9.385, 9.273, 24.726], [2.802, 6.092, 20.91], [6.668, 9.423, 18.399], [4.135, 2.274, 24.731], [4.1, 4.02, 22.774], [7.553, 2.208, 19.678], [6.62, 7.524, 22.972], [1.698, 5.771, 24.782], [10.756, 9.274, 23.255], [5.511, 5.771, 23.258], [5.814, 6.179, 21.056], [3.354, 3.158, 19.779], [0.439, 9.145, 21.148], [9.341, 11.024, 22.768], [6.432, 4.83, 16.279], [10.166, 10.837, 15.911], [6.945, 9.273, 24.785], [1.71, 6.727, 16.363], [8.947, 3.326, 18.709], [1.692, 2.277, 24.784], [8.992, 0.987, 20.192], [3.39, 7.411, 17.276], [8.066, 5.5, 19.997], [4.138, 5.772, 24.727], [9.385, 2.268, 24.728], [10.445, 2.404, 15.996], [3.366, 3.79, 13.082], [6.254, 5.411, 18.251], [10.315, 4.883, 16.876], [3.924, 5.394, 17.763], [6.191, 1.977, 16.097], [4.528, 7.524, 15.666], [8.403, 9.231, 13.344], [6.154, 9.355, 16.502], [1.332, 2.042, 17.606], [3.09, 9.204, 13.773], [5.709, 9.244, 13.949], [9.696, 7.886, 15.435], [0.1, 8.59, 11.559], [1.281, 4.486, 18.99], [5.266, 7.543, 18.598], [7.621, 4.821, 13.591], [0.683, 10.194, 18.543], [2.494, 11.109, 20.052], [10.382, 8.856, 17.015], [8.367, 5.541, 15.404], [5.017, 9.269, 21.151]]}, "run_times": ["melt and quench of 2 cells with the learned potential PET-MAD, 64 runs (166 atoms): 2,533 to 7,048 s each on 4 vCPUs (AMD EPYC, Intel Xeon).", "r²SCAN relaxation, 128 runs (166 atoms): 292 to 1,799 s each on 16 vCPUs (AMD EPYC, Intel Xeon).", "HSE06 single point, 4 runs (166 atoms): 450 to 884 s each on 16 vCPUs (AMD EPYC, Intel Xeon)."]}